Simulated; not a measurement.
{"material": "amorphous Si₈₂H₁₈ at 2.229 g/cm³", "nominal_atomic_percent": {"H": 18.0, "Si": 82.0}, "how_its_cells_were_made": "Learned potentials (NEPs) cooled 6 melts of about 111 atoms (starting temperature 1900 to 2100 K) at 4.7 to 290 K/ps, at the stated density. Of several coolings of each, the amorphous one of lowest energy was annealed by the learned potential PET-MAD. The amorphous ones were 4 from NEP89 and 2 from the NEP fitted to PBEsol. VASP, in r²SCAN+rVV10 without spin, then relaxed each glass's atoms at 0 K. Springs hindered gas molecules from forming while it was hot. The density is an input. So fast a quench leaves far more dangling bonds than a real film has, and the composition may really crystallise or unmix.", "cell": "Number 2 of 6. One cell's values scatter about the glass's.", "atoms_in_the_cell": {"H": 20, "Si": 92}, "structure": {"method": "A learned potential's quench, last relaxed in r²SCAN+rVV10 by our DFT code.", "cubic_cell_side_angstrom": 12.472, "positions_angstrom": {"H": [[8.34, 4.4, 1.42], [6.85, 8.11, 0.34], [8.56, 8.89, 9.59], [10.13, 7.89, 2.52], [5.16, 5.51, 10.09], [7.06, 4.55, 11.53], [6.24, 0.17, 0.99], [2.97, 10.76, 12.13], [5.96, 0.1, 11.03], [6.7, 2.93, 2.15], [4.23, 9.06, 11.5], [5.44, 7.06, 1.58], [3.87, 10.63, 9.37], [7.02, 10.33, 9.46], [4.89, 1.56, 12.33], [6.5, 7.94, 10.35], [5.92, 6.35, 12.19], [5.48, 7.28, 8.72], [5.48, 10.17, 0.99], [7.46, 10.2, 11.2]], "Si": [[8.24, 8.32, 0.85], [6.64, 5.42, 6.71], [7.73, 10.61, 8.19], [3.79, 6.57, 3.67], [1.77, 7.5, 0.4], [12.37, 10.84, 12.45], [0.29, 8.02, 3.68], [9.35, 6.09, 4.3], [9.83, 1.14, 8.54], [10.6, 11.06, 3.17], [0.38, 5.42, 5.83], [8.06, 7.73, 3.17], [8.03, 9.48, 4.72], [6.6, 9.34, 6.59], [2.06, 11.92, 2.71], [3.68, 4.22, 6.72], [2.04, 1.13, 10.83], [1.05, 10.16, 9.52], [7.09, 11.3, 3.67], [4.94, 10.98, 6.43], [2.42, 0.75, 8.58], [11.04, 2.89, 2.19], [7.57, 4.6, 4.7], [5.23, 2.88, 9.48], [10.42, 11.21, 11.29], [3.37, 7.89, 11.16], [1.83, 11.35, 11.37], [12.23, 8.58, 0.23], [2.35, 8.03, 2.6], [7.89, 7.62, 9.94], [9.99, 9.12, 5.87], [2.24, 8.2, 9.1], [4.53, 1.53, 3.74], [0.88, 4.64, 9.28], [10.13, 4.8, 11.39], [8.31, 6.19, 8.16], [2.44, 1.58, 1.91], [2.02, 2.55, 7.26], [7.64, 0.46, 8.26], [0.09, 1.48, 1.22], [8.8, 2.85, 5.61], [3.2, 7.85, 6.92], [5.73, 3.33, 7.25], [2.14, 3.45, 3.31], [0.74, 11.8, 7.97], [0.25, 4.49, 2.45], [5.45, 7.39, 7.24], [3.51, 2.11, 12.39], [1.15, 0.25, 4.68], [12.04, 7.17, 7.09], [9.78, 6.9, 6.51], [5.78, 0.62, 9.65], [1.28, 5.19, 0.44], [11.24, 7.76, 10.79], [4.26, 11.78, 8.51], [9.36, 3.55, 0.73], [11.71, 5.94, 3.88], [5.75, 7.64, 2.93], [12.3, 9.05, 5.68], [10.12, 3.18, 7.56], [11.21, 9.75, 9.69], [9.99, 10.25, 7.83], [12.36, 11.82, 1.96], [1.27, 10.84, 6.0], [7.7, 0.08, 0.67], [2.66, 6.0, 5.65], [0.33, 6.88, 9.26], [12.4, 1.91, 11.46], [9.27, 6.94, 11.66], [8.47, 1.87, 11.88], [5.91, 3.41, 3.33], [4.04, 4.58, 2.53], [9.94, 1.74, 3.92], [5.8, 0.14, 5.04], [10.37, 1.0, 10.76], [11.06, 12.21, 7.23], [11.17, 8.93, 2.3], [3.21, 9.76, 5.56], [3.33, 10.05, 3.22], [12.39, 4.23, 11.3], [7.01, 1.59, 6.36], [4.7, 5.99, 11.42], [3.51, 4.42, 0.24], [3.19, 4.08, 8.94], [8.82, 0.03, 2.68], [7.26, 3.43, 10.55], [12.44, 3.68, 7.35], [5.52, 9.96, 2.47], [2.66, 2.05, 5.08], [11.3, 0.11, 4.91], [9.08, 4.35, 9.31], [8.42, 10.49, 12.3]]}}, "density": {"method": "It's an input.", "g_per_cm3": 2.23}, "pressure": {"method": "The static pressure at that density, in r²SCAN+rVV10 by our DFT code.", "known_error": "It was within 1.5 GPa of VASP's in 19 films. It depends on the quench, and isn't a prediction of a deposited film's stress.", "gpa": 4.0}, "thermal_conductivity": {"method": "Calculated by the harmonic theory of Allen and Feldman, in r²SCAN+rVV10 without spin, by our plane-wave PAW DFT code. That relaxed the cell's atoms again at its volume, to 0.003 eV/Å, and found its force constants by perturbation theory, at 500 eV and the k-point (¼, ¼, ¼). They were interpolated to 4×4×4 wavevectors, with the long-ranged forces of the Born charges. A mode's diffusivity sums its couplings to the others by the heat flux, and we gave that sum's delta function a Gaussian's standard deviation of 1.2 meV, which is four spacings of the lower half of the modes. The modes have Bose–Einstein statistics, and the structure is frozen at every temperature. Anharmonicity, the long free paths of sound waves, any electrons' heat and a film's interfaces are left out.", "known_error": "It failed its check, and can read far too low. For 17 films of silicon nitride, silicon and carbon at room temperature, it gave a median 0.7 of the measured value, and 0.4 to 1.0 for eight in ten. It told them apart no better than one constant does. Hydrogenated silicon came out at a third of the measured value, and a bulk diamond-like carbon at under a tenth. Three carbon films read 0.8 to 1.5 at room temperature, and 0.4 to 0.9 at 100 K.", "cautions": ["Some of these results are doubtful; see the notes after them."], "at_300_k_w_per_m_k": 0.62, "along_x_y_and_z_at_300_k_w_per_m_k": [0.63, 0.644, 0.586], "by_temperature_w_per_m_k": {"100 K": 0.367, "150 K": 0.482, "200 K": 0.55, "250 K": 0.593, "300 K": 0.62, "400 K": 0.651, "500 K": 0.666, "600 K": 0.675}, "notes_on_the_results": {"cautions": ["In this cell, halving or doubling the Gaussian changes the value at 100 K by 10%."]}}, "dielectric_response": {"method": "Perturbation theory in r²SCAN+rVV10 by our DFT code, on a shifted 2×2×2 mesh, with the ions' part from the harmonic modes at Γ. One soft mode can dominate that part in a cell.", "known_error": "These weren't checked against measurements, and defect levels in a quenched cell's gap can inflate them. In 16 cells the electronic constant was a median 7% above that of a method in VASP, and the static one 11%.", "electronic_dielectric_constant": 13.5, "static_dielectric_constant": 15.0, "mean_born_charges_e": {"H": -0.66, "Si": 0.14}}, "run_times": ["r²SCAN+rVV10 relaxation, perturbation theory with a field and Allen–Feldman sums in our DFT code (112 atoms): 1,430 s on 16 vCPUs (AMD EPYC)."]}